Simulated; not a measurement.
{"formula": "Na4GeSe4·14H2O", "space_group": "C2", "property": "band gap", "method": {"name": "HSE06, without phonons or spin–orbit coupling, but for the values that name the coupling", "program": "dft", "known_error": "In our tests on 150 semiconductors to which it gave 1 to 4 eV, HSE06 missed the measured gap by 0.3 eV on average, and was up to about 1 eV too narrow in ionic ones."}, "notes": ["In our tests on 16 gaps under 4 eV, HSE06 with the coupling was 0.2 eV narrower than measured on average, and it can be 1 eV narrower in an ionic crystal.", "Coordinates of k are in the reciprocal axes of the conventional cell."], "structure": {"cell": {"a": 12.746, "b": 10.876, "c": 8.043, "beta": 107.72}, "sites": [["Na", "4c", 0.1445, 0, 0.5898], ["Na", "4c", 0.1659, 0.2955, 0.3211], ["Ge", "2a", 0, 0.7152, 0], ["O", "4c", 0.0072, 0.0229, 0.3069], ["O", "4c", 0.0298, 0.2836, 0.8159], ["O", "4c", 0.141, 0.7858, 0.5533], ["O", "4c", 0.1416, 0.2147, 0.5785], ["O", "4c", 0.1709, 0.151, 0.0929], ["O", "4c", 0.1869, 0.4916, 0.4779], ["O", "4c", 0.2229, 0.437, 0.1416], ["H", "4c", 0.0386, 0.9674, 0.2379], ["H", "4c", 0.0104, 0.1042, 0.2604], ["H", "4c", 0.0404, 0.3729, 0.8294], ["H", "4c", 0.0823, 0.247, 0.9199], ["H", "4c", 0.091, 0.2439, 0.6399], ["H", "4c", 0.1034, 0.7298, 0.6119], ["H", "4c", 0.1139, 0.7662, 0.4297], ["H", "4c", 0.1213, 0.5334, 0.4025], ["H", "4c", 0.1514, 0.0636, 0.0845], ["H", "4c", 0.1693, 0.4898, 0.0599], ["H", "4c", 0.1804, 0.4984, 0.5941], ["H", "4c", 0.213, 0.241, 0.6592], ["H", "4c", 0.248, 0.1506, 0.095], ["H", "4c", 0.2345, 0.9022, 0.9306], ["Se", "4c", 0.0484, 0.5893, 0.7946], ["Se", "4c", 0.1504, 0.8408, 0.1378]], "relaxed_in": "r²SCAN+rVV10", "starting_structure": "a measured one from the Crystallography Open Database"}, "values": {"band_gap_eV": 3.43, "gap_type": "indirect, but nearly direct", "valence_top_at": "zone-boundary point k = (1, 0, −0.5)", "conduction_bottom_at": "Γ", "least_direct_gap_eV": 3.46, "least_direct_gap_at": "Γ", "band_gap_with_spin_orbit_eV": 3.37}, "ground_state": {"method": "r²SCAN+rVV10", "program": "dft", "energy_above_hull_meV_per_atom": 0, "band_gap_eV": 2.73, "magnetic_order": "none"}, "notes_on_the_results": {"notes": ["The gap with spin–orbit coupling is HSE06's, less the 0.06 eV that the coupling takes from the gap in r²SCAN on this structure.", "The remaining notes are on the crystal's structure and ground state.", "Its volume ends 5% smaller than in the measured structure from which it began. The calculation leaves out thermal and zero-point expansion."]}, "run_times": {"this_property": ["HSE06 single point with band energies (51 atoms, 18 k-points, bands at 5 k-points): 66 s on 16 vCPUs (AMD EPYC).", "r²SCAN single point, 2 runs (51 atoms): 11 s (18 k-points) and 24 s (80 k-points) on 16 vCPUs (AMD EPYC).", "r²SCAN single point with band energies, 2 runs (51 atoms, 18 k-points): 20 s (bands at 24 k-points) and 22 s (bands at 35 k-points) on 16 vCPUs (AMD EPYC).", "r²SCAN+SOC single point with band energies (51 atoms, 18 k-points, with a search for the band edges over many further k-points): 2.1 min on 16 vCPUs (AMD EPYC).", "Together these used 72 vCPU-minutes.", "Of these, the runs added for a study of the band edges with spin–orbit coupling (methods run: r²SCAN, r²SCAN+SOC) used 54 vCPU-minutes.", "A calculation may also rest on runs that weren't added for it."]}}